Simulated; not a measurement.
{"formula": "Ta3N5", "space_group": "Cmcm", "property": "the gap in a hybrid that is tuned to an exact condition in this crystal", "method": {"name": "an optimally tuned hybrid, starting from the crystal as relaxed in r²SCAN", "program": "Our DFT code; Quantum ESPRESSO 7.5 and the patched development version 8.0dev_s227 for the tuning; Wannier90 4.0.3", "run_in": "an optimally tuned hybrid with spin–orbit coupling", "in_general": "It is a PBE-based variant of Wing et al.'s hybrid (arXiv:2012.03278). Exact exchange has a share 1/ε∞ at long range. At short range it is tuned until removing an electron from a valence Wannier function costs its level's depth. Elements beyond Ni bring spin–orbit coupling. On 16 simple solids' measured cells, ours missed measured gaps by 0.13 eV on average, 0.4 at worst, allowing for omitted zero-point motion. Quantum ESPRESSO gives the energies, Wannier90 the function, pydefect the images' term and our DFT code the bands. Our own scripts find the share and the function's level and spread, and take spin–orbit coupling and off-mesh edges from a simpler hybrid.", "caveats": ["With r²SCAN's permittivity in place of a hybrid's, this version's gaps lay 0.1 eV under the published method's on average in 16 solids, and 0.3 eV under at most."]}, "notes": ["The crystal as relaxed in r²SCAN was calculated, with no atom moved, in a hybrid based on PBE whose share of exact exchange changes smoothly with the distance between electrons, from one value to another, and is half-way at 1.3 Å. That distance, set by a range parameter of 0.2 per bohr, is held fixed. Quantum ESPRESSO and Wannier90 tuned the share, and our DFT code gave the bands.", "The share at short range was tuned on a Wannier function of the topmost isolated valence bands (15 per formula unit), the one whose mean level was highest in a first trial. Its centre is at N, and its spread is 1.94 Å².", "None of the solids behind this hybrid's stated error has an element beyond Ba, so its error here may be larger."], "values": {"band_gap_by_the_optimally_tuned_hybrid_in_eV": 2.09, "excess_of_the_least_direct_gap_over_the_band_gap_by_the_optimally_tuned_hybrid_in_eV": 0.21, "tuned_share_of_exact_exchange_at_short_range_in_%": 15.4, "spread_of_the_Wannier_function_that_it's_tuned_on_in_Å²": 1.94}, "structure": {"cell": {"a": 3.873, "b": 10.261, "c": 10.296}, "sites": [["Ta", "4c", 0, 0.1968, 0.25], ["Ta", "8f", 0, 0.1333, 0.56], ["N", "4c", 0, 0.763, 0.25], ["N", "8f", 0, 0.047, 0.1188], ["N", "8f", 0, 0.3079, 0.0741]], "relaxed_in": "r²SCAN", "starting_structure": "a measured one from the Crystallography Open Database"}, "notes_on_the_results": {"notes": ["At long range the share is 10.6%, the inverse of the electronic permittivity, which by perturbation theory in r²SCAN is 9.44, the mean of the principal values 9.08, 9.61 and 9.62.", "In exact theory, taking an electron out of the highest filled level costs just that level's depth. A solid's bands are too spread out to show whether a hybrid obeys this, so it is asked of the function. In a cell of 80 atoms, with 0.22 eV added for the hole's periodic images, taking the electron out cost 0.01 eV more than the depth at a share of 15%, and 0.22 eV less than the depth at a share of 24%. A straight line through those gives the tuned share, 15.4%. An error of a tenth in the images' term would move that by 0.8 points.", "Band gap in the tuned hybrid, with spin–orbit coupling: 2.09 eV, indirect, from a point near k = (0.29, 0, 0) to the zone-boundary point k = (0, 1, 0). The least direct gap is 2.30 eV, at a point near k = (0, 0.5, 0). Without the coupling the band gap is 2.08 eV. The change that the coupling makes was found on a coarser k-mesh. Here k is in the reciprocal axes of the conventional cell."]}, "run_times": {"this_calculation": ["Our DFT code, r²SCAN DFPT permittivity and Born charges with their ground state (16 atoms, 80 k-points, 448-point k-mesh for the field's response in a reduced basis): 2.2 min on 16 vCPUs (AMD EPYC).", "pydefect, image-charge correction: 1 s on 4 vCPUs (AMD EPYC).", "Our DFT code, PBE-based global hybrid single point with band energies, 2 runs (16 atoms): 68 s (48 k-points, bands at 5 k-points) and 2.7 min (81 k-points, bands at 10 k-points) on 16 vCPUs (AMD EPYC).", "Our DFT code, range-separated hybrid single point, 2 runs (16 atoms): 18 s (48 k-points) and 32 s (81 k-points) on 16 vCPUs (AMD EPYC).", "Our DFT code, r²SCAN+SOC single point with band energies (16 atoms, 30 k-points, with a search for the band edges over many further k-points): 1.9 min on 16 vCPUs (AMD EPYC).", "Our DFT code, PBE-based global hybrid+SOC single point with band energies (16 atoms, 48 k-points, bands at 2 k-points): 4.8 min on 32 vCPUs (Intel Xeon)."]}}